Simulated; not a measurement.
{"formula": "Ga3AlSb4", "space_group": "P-43m", "property": "quasiparticle band gap", "method": {"name": "G₀W₀ from r²SCAN, without phonons or spin–orbit coupling, but for the values that name the coupling", "program": "dft", "known_error": "In our tests on 16 semiconductors with heavy atoms, none an oxide, G₀W₀ from r²SCAN missed the measured band gap by 0.2 eV on average without spin–orbit coupling, and by 0.13 with it."}, "notes": ["For the gap with spin–orbit coupling, each band edge is moved as the coupling moves it in r²SCAN.", "The DFT code gives the quasiparticle levels, and our own scripts extrapolate them in plane waves and k-points and interpolate them onto a denser mesh of k-points."], "values": {"band_gap_eV": 1.12, "gap_type": "direct, or nearly so", "valence_top_at": "Γ", "conduction_bottom_at": "Γ", "least_direct_gap_eV": 1.12, "numerical_error_eV": 0.06, "quasiparticle_weight_at_valence_top": 0.77, "quasiparticle_weight_at_conduction_bottom": 0.78, "gap_between_the_same_states_in_r²SCAN_eV": 0.77, "gap_between_the_same_states_with_bare_exchange_eV": 5.3, "band_gap_with_spin_orbit_eV": 0.91, "least_direct_gap_with_spin_orbit_eV": 0.91}, "structure": {"cell": {"a": 6.119}, "sites": [["Ga", "3c", 0, 0.5, 0.5], ["Al", "1a", 0, 0, 0], ["Sb", "4e", 0.2507, 0.2507, 0.2507]], "relaxed_in": "r²SCAN+rVV10", "starting_structure": "an ordered model of a disordered alloy, made by putting other elements into a structure from the Materials Project or the Crystallography Open Database and relaxing it with the learned potential PET-OMat"}, "ground_state": {"method": "r²SCAN+rVV10", "program": "dft", "energy_above_hull_meV_per_atom": 2, "band_gap_eV": 0.72, "band_gap_with_spin_orbit_eV": 0.5, "magnetic_order": "none"}, "notes_on_the_results": {"notes": ["G₀W₀ starts from r²SCAN without rVV10, whose gap on this structure is 0.75 eV.", "Other k-points, in another valley or along a flat band, lie so near an edge in energy that whether the gap is direct is too close to tell. Taken at face value, the conduction band is 0.01 eV higher at R than at Γ.", "In r²SCAN+rVV10 the conduction-band bottom is at R, where G₀W₀'s band is too near its own bottom to tell which is lower.", "On 128 k-points, with the screening and the empty bands cut off at 100 eV, G₀W₀'s gap is an unconverged 1.25 eV. Extrapolating the mesh, from 54 and 128 points, changes that by +0.01 eV. Extrapolating the basis, by runs with harder PAW files and cutoffs of up to 260 eV on a coarser mesh, and by a remainder that is fitted to higher cutoffs in small cells, changes it by −0.14 eV. The numerical error is about ±0.06 eV, mostly from the basis."]}, "run_times": {"this_property": ["G₀W₀@r²SCAN quasiparticle energies with their ground state, 6 runs (8 atoms): from 10 s (2 k-points, 571 bands, 100 eV screening cutoff) to 75 s (2 k-points, 2,260 bands, 260 eV screening cutoff) on 4 vCPUs (AMD EPYC), summing to 4.1 min.", "G₀W₀@r²SCAN quasiparticle energies with their ground state (8 atoms, 128 k-points, 571 bands, 100 eV screening cutoff): 43 s on 16 vCPUs (AMD EPYC).", "r²SCAN+rVV10 single point with band energies, 3 runs (8 atoms, 5×5×5 k-mesh): from 4 s (bands at 1 k-point) to 10 s (bands at 8 k-points) on 4 vCPUs (AMD EPYC), summing to 20 s.", "r²SCAN single point, 2 runs (8 atoms): 6 s (54 k-points) and 10 s (256 k-points) on 4 vCPUs (AMD EPYC).", "r²SCAN single point with band energies, 3 runs (8 atoms, 5×5×5 k-mesh): from 8 s (bands at 1 k-point) to 12 s (bands at 36 k-points) on 4 vCPUs (AMD EPYC), summing to 29 s.", "r²SCAN+SOC single point with band energies (8 atoms, 5×5×5 k-mesh, with a search for the band edges over many further k-points): 10 s on 16 vCPUs (AMD EPYC).", "Together these used 35 vCPU-minutes."]}}